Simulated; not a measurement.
{"formula": "CaLu0.75Al1.25O4", "space_group": "Pnma", "property": "random alloy", "of": {"alloy": "Ca(Lu1-xAlx)2O4", "x": 0.625}, "method": {"name": "r²SCAN on a special quasirandom cell of 112 atoms, at 0 K and without the entropy of mixing; the gap is HSE06's without spin–orbit coupling, self-consistent on one k-point, plus what a dense mesh adds in the end members, and with degenerate band edges averaged", "program": "The DFT code, and icet 4.0 for the arrangement", "known_error": "In our tests on crystals other than halides to which it gave 4 to 6 eV, HSE06 missed 14 measured band gaps by 0.4 eV on average, nearly always too narrow, and 28 edges of absorption by as much, either way; in 15 alloys, mostly of tetrahedral semiconductors, its bowing was 0.2 eV off on average."}, "notes": ["The distances are means over each shared site's 6 nearest atoms.", "Lu is spread evenly over 2 kinds of site, though real atoms may prefer one.", "The formation energy is relative to fcc Ca, hcp Lu (ferromagnetic in r²SCAN, unlike the real metal; the moments lower that metal by about 25 meV per Lu atom), fcc Al and O₂ molecules."], "values": {"band_gap_eV": 5.76, "band_gap_with_spin_orbit_eV": 5.58, "gap_type": "direct", "valence_top_at": "Γ", "conduction_bottom_at": "Γ", "bowing_at_this_x_eV": 2.0, "bowing_with_spin_orbit_eV": 2.44, "end_members_gaps_in_this_structure_eV": {"CaLu2O4": 5.35, "CaAl2O4": 6.75}, "mixing_energy_meV_per_atom": 79.0, "interaction_parameter_eV_per_shared_site": 1.18, "formation_energy_eV_per_atom": -3.347, "density_g_per_cm3": 5.89, "volume_Å3_per_atom": 10.83, "volume_above_vegards_law_percent": 1.1, "mean_nearest_neighbour_distances_Å": {"Lu–O": 2.19, "Al–O": 1.98}}, "structure": {"cell": {"a": 9.231, "b": 3.048, "c": 10.776}, "sites": [["Ca", "4c", 0.2456, 0.25, 0.1505], [{"Lu": 0.375, "Al": 0.625}, "4c", 0.0774, 0.25, 0.891], [{"Lu": 0.375, "Al": 0.625}, "4c", 0.0708, 0.25, 0.3883], ["O", "4c", 0.0781, 0.25, 0.5738], ["O", "4c", 0.2928, 0.25, 0.8365], ["O", "4c", 0.3814, 0.25, 0.5196], ["O", "4c", 0.4801, 0.25, 0.2829]], "relaxed_in": "r²SCAN", "starting_structure": "one between the relaxed CaLu2O4 and CaAl2O4, both begun in the structure of CaLu2O4, which is a measured one from the Crystallography Open Database"}, "ground_state": {"method": "r²SCAN", "program": "dft", "energy_above_hull_meV_per_atom": 115}, "notes_on_the_results": {"notes": ["The gap with spin–orbit coupling is HSE06's, less the 0.18 eV that the coupling takes from r²SCAN's gap in this cell.", "Among measured and predicted phases the hull is of Ca2Al2O5 (Ima2), Lu2O3 (Ia-3) and Lu3Al5O12 (Ia-3d), and lies 36 meV per atom below the end members in this structure, from which the mixing energy is taken.", "The structure is the supercell's average, in CaLu2O4's symmetry, and the atoms lie up to 0.35 Å from its sites. A learned potential took the relaxation's first steps, and DFT finished it."]}, "run_times": {"this_property": ["r²SCAN single point, 3 runs (28 atoms): from 20 s to 33 s (both of those: 24 k-points, spin-polarised) on 4 vCPUs, summing to 81 s.", "r²SCAN relaxation, 2 runs (28 atoms): 21 s (24 k-points, 5 steps) and 49 s (20 k-points, 7 steps) on 4 vCPUs (Intel Xeon).", "r²SCAN single point with band energies, 2 runs (28 atoms, 24 k-points): 16 s (bands at 4 k-points) and 42 s (bands at 70 k-points) on 4 vCPUs (Intel Xeon 6975P-C).", "The learned potential PET-MAD, first guess at the structure, which DFT may not use (28 atoms): 15 s on 4 vCPUs (AMD EPYC).", "r²SCAN single point, 4 runs (28 atoms): from 11 s (32 k-points) to 23 s (40 k-points, spin-polarised) on 4 vCPUs (AMD EPYC), summing to 71 s.", "r²SCAN single point (28 atoms, 162 k-points): 7 s on 16 vCPUs (AMD EPYC).", "r²SCAN relaxation, 2 runs: 7 s (28 atoms, 40 k-points, 5 steps) and 64 s (112 atoms, 2×2×2 k-mesh, 6 steps) on 16 vCPUs (AMD EPYC).", "r²SCAN relaxation, 2 runs (28 atoms): 14 s (24 k-points, 2 steps) and 18 s (32 k-points, 6 steps) on 4 vCPUs (AMD EPYC).", "r²SCAN single point with band energies, 2 runs: 10 s (28 atoms, 40 k-points, bands at 78 k-points) and 19 s (112 atoms, 1 k-point, bands at 1 k-point) on 16 vCPUs (AMD EPYC).", "r²SCAN single point with band energies, 3 runs (28 atoms): from 9 s to 14 s (both of those: 4 k-points, bands at 1 k-point) on 4 vCPUs (AMD EPYC), summing to 34 s.", "The learned potential PET-MAD, relaxations of the shaken end members, with the choice of their supercell (112 atoms): 57 s on 4 vCPUs (AMD EPYC).", "HSE06 single point with band energies, 4 runs (28 atoms, bands at 1 k-point): from 14 s to 34 s (both of those: 4 k-points) on 16 vCPUs (AMD EPYC), summing to 88 s.", "icet and the learned potential PET-MAD, search for a special quasirandom structure, and its relaxation to start DFT from (112 atoms): 97 s on 4 vCPUs (AMD EPYC).", "r²SCAN+SOC single point with band energies, 2 runs (28 atoms, 4 k-points, bands at 1 k-point): 20 to 37 s each on 4 vCPUs (AMD EPYC).", "r²SCAN+SOC single point with band energies (112 atoms, 1 k-point, bands at 1 k-point): 86 s on 16 vCPUs (AMD EPYC).", "HSE06 single point with unfolded bands (112 atoms, 1 k-point, bands at 1 k-point): 12 min on 16 vCPUs (AMD EPYC).", "Together these used 5.1 vCPU-hours.", "Its runs, timed or not, include those on its pure end members."]}}